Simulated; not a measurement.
{"material": "amorphous Ti₆₃Al₂₀La₁₇ oxide", "family": "optical oxide films and glasses", "design": {"base": "Ti", "second": "La", "second_percent": 17, "third": "Al", "third_percent": 20, "fourth": null, "fourth_percent": 0}, "nominal_atomic_percent": {"Al": 7.1, "La": 6.04, "O": 64.48, "Ti": 22.38}, "method": "One cell of this glass, which learned potentials quenched from the melt and DFT then relaxed. One cell's values scatter about the glass's. Springs kept the hot anions from pairing. So fast a quench leaves more disorder than a real glass has, and the composition may really crystallise or unmix. VASP then calculated the cells in r²SCAN+rVV10 at one k-point, without spin. A learned potential proposes how the ions follow a strain or a field, and directions in which it slides are pinned. That can leave one cell's modulus a fifth too high. The moduli are Voigt's averages, an upper bound. Neighbours are counted within 1.32 times the cation's usual distance to its three nearest anions, and their means are over the cations. The mean bond length averages each kind of bond's median. The formation energy is from the elements' crystals and molecules, with no correction. The electrons' responses are plain r²SCAN's. The spectrum is of independent electrons on a finer mesh, with the empty bands raised by HSE06's shift. Tauc's line is fitted where α is 30,000 to 200,000 per cm, and no gap is given where it ends well below the cells' lowest transitions. The index is at 633 nm, from ε∞ in a finite field, with that spectrum's dispersion.", "check_against_measurements": {"summary": "Against measurements on dense films and bulk glasses of oxides and oxynitrides, this method's mean error, and its root-mean-square error in a change, were: density 1% low and 5% (45 cases); Young's modulus 18% low and 21% (29 cases); index 1% high and 3% (34 cases); dielectric constant κ 3% low and 37% (76 cases); Tauc gap 13% low and 23% (31 cases, and 1 with no value). Over amorphous materials of all sorts, they were 1% high and 2% for 50 bond lengths, and 1% high and 13% for 53 coordination numbers. No formation energy or thermal conductivity was compared.", "properties": {"density": {"bar": "met", "least_change_taken_as_resolved": "12%"}, "Young's modulus": {"bar": "missed, with an error in a change of 21% (23% among films), against a bar of 11% and 64% for predicting no change", "least_change_taken_as_resolved": "26%"}, "refractive index": {"bar": "missed, with an error in a change of 4.1% among films, against a bar of 3.5% and 19% for predicting no change", "least_change_taken_as_resolved": "7%"}, "dielectric constant κ": {"bar": "missed, with an error in a change of 37% (45% among films), against a bar of 15% and 90% for predicting no change", "least_change_taken_as_resolved": "57%"}, "Tauc gap": {"bar": "missed, with an error in a change of 23%, against a bar of 9% and 39% for predicting no change", "least_change_taken_as_resolved": "26%"}, "mean bond length": {"bar": "missed, with an error in a change of 2.7% among films, against a bar of 2% and 22% for predicting no change", "least_change_taken_as_resolved": "4%"}, "mean coordination number": {"bar": "missed, with an error in a change of 13% (15% among films), against a bar of 10% and 69% for predicting no change", "least_change_taken_as_resolved": "17%"}}}, "atoms_in_the_cell": {"Al": 6, "La": 6, "O": 64, "Ti": 23}, "density_g_per_cm3": 4.298, "youngs_modulus_gpa": 116.64, "mean_coordination": 5.743, "mean_bond_length_angstrom": 2.058, "formation_energy_ev_per_atom": -3.396, "bulk_modulus_gpa": 111.151, "shear_modulus_gpa": 44.012, "failures": [], "structure_from_the_learned_potential": {"cubic_cell_side_angstrom": 10.66, "positions_angstrom": {"Al": [[9.168, 0.137, 9.577], [6.532, 9.993, 7.24], [1.279, 3.357, 6.09], [7.339, 2.32, 8.352], [2.07, 4.524, 1.418], [9.587, 5.418, 10.177]], "La": [[9.213, 1.401, 5.908], [3.95, 8.086, 9.048], [1.982, 0.473, 0.109], [10.219, 5.797, 3.129], [4.046, 6.752, 2.503], [7.518, 7.865, 9.978]], "O": [[4.488, 10.2, 10.443], [6.52, 10.121, 2.869], [2.526, 4.611, 10.397], [10.406, 8.153, 3.76], [0.116, 9.413, 6.524], [10.353, 6.47, 0.664], [0.661, 3.693, 1.957], [3.97, 2.093, 10.037], [3.446, 4.121, 2.431], [4.316, 9.012, 3.318], [3.593, 1.152, 6.902], [2.696, 7.547, 4.644], [9.68, 6.237, 8.613], [4.33, 1.624, 4.067], [5.457, 10.206, 5.83], [5.834, 1.079, 1.232], [9.494, 10.378, 4.335], [7.901, 5.084, 4.579], [0.772, 9.196, 1.309], [0.874, 1.586, 6.573], [0.874, 7.041, 7.028], [5.836, 4.922, 1.288], [8.672, 9.288, 1.84], [7.614, 10.594, 10.374], [8.665, 4.054, 2.277], [6.179, 5.411, 6.442], [2.394, 10.443, 4.858], [6.242, 0.937, 8.063], [3.609, 5.138, 5.047], [2.628, 3.916, 7.268], [10.52, 3.819, 7.317], [7.697, 8.325, 4.481], [5.927, 8.313, 1.284], [4.786, 4.265, 8.68], [6.168, 6.616, 3.531], [5.379, 7.693, 5.712], [3.196, 9.095, 6.865], [3.151, 7.955, 0.736], [6.189, 8.775, 8.403], [10.436, 1.051, 10.307], [8.725, 1.421, 2.189], [8.138, 6.653, 2.138], [5.861, 3.924, 3.708], [2.209, 2.777, 4.554], [1.456, 7.643, 9.491], [3.499, 6.409, 7.302], [3.256, 0.431, 2.093], [6.905, 1.867, 5.216], [1.769, 6.176, 2.031], [7.831, 5.436, 10.175], [0.679, 0.921, 2.747], [8.17, 9.853, 6.61], [4.99, 3.246, 6.036], [8.933, 1.463, 8.376], [1.648, 2.281, 9.157], [7.766, 3.394, 7.057], [5.544, 6.497, 9.746], [10.049, 2.972, 4.376], [10.09, 3.776, 10.056], [0.856, 5.135, 5.395], [8.929, 6.917, 6.091], [1.611, 10.106, 8.566], [9.607, 9.151, 9.114], [6.638, 2.844, 9.846]], "Ti": [[7.19, 8.15, 2.682], [6.94, 6.759, 5.266], [10.268, 9.652, 2.783], [6.134, 4.817, 10.162], [4.434, 4.866, 6.963], [5.462, 1.11, 10.07], [10.098, 2.556, 2.677], [7.138, 4.946, 2.646], [10.167, 5.784, 6.972], [9.316, 8.869, 5.491], [3.06, 3.497, 9.108], [4.001, 3.602, 4.056], [4.852, 10.024, 1.86], [5.128, 1.355, 5.662], [10.546, 2.572, 8.917], [2.382, 1.069, 3.653], [2.266, 6.361, 5.867], [1.321, 7.559, 0.659], [2.154, 0.168, 6.795], [4.086, 8.848, 5.273], [0.489, 8.658, 8.23], [7.554, 0.298, 1.589], [6.832, 3.779, 5.501]]}}, "structure_relaxed_by_dft": {"cubic_cell_side_angstrom": 10.643, "positions_angstrom": {"Al": [[9.145, 0.138, 9.559], [6.531, 9.982, 7.226], [1.282, 3.347, 6.083], [7.324, 2.332, 8.332], [2.074, 4.52, 1.396], [9.566, 5.412, 10.164]], "La": [[9.194, 1.42, 5.898], [3.948, 8.084, 9.052], [1.979, 0.483, 0.122], [10.205, 5.779, 3.148], [4.026, 6.738, 2.516], [7.515, 7.847, 9.977]], "O": [[4.47, 10.188, 10.428], [6.501, 10.094, 2.868], [2.529, 4.626, 10.361], [10.386, 8.156, 3.719], [0.143, 9.378, 6.51], [10.329, 6.465, 0.666], [0.691, 3.662, 1.937], [3.958, 2.097, 10.046], [3.442, 4.104, 2.409], [4.332, 8.981, 3.328], [3.59, 1.149, 6.932], [2.692, 7.538, 4.638], [9.633, 6.231, 8.603], [4.335, 1.631, 4.047], [5.437, 10.197, 5.834], [5.821, 1.073, 1.233], [9.5, 10.37, 4.332], [7.909, 5.087, 4.556], [0.733, 9.199, 1.261], [0.877, 1.576, 6.531], [0.866, 6.998, 7.029], [5.808, 4.956, 1.296], [8.634, 9.248, 1.819], [7.587, 10.583, 10.35], [8.657, 4.014, 2.257], [6.174, 5.406, 6.418], [2.411, 10.42, 4.861], [6.232, 0.944, 8.047], [3.605, 5.134, 5.033], [2.626, 3.91, 7.252], [10.511, 3.799, 7.325], [7.698, 8.318, 4.468], [5.909, 8.296, 1.271], [4.784, 4.235, 8.651], [6.158, 6.61, 3.539], [5.391, 7.695, 5.703], [3.18, 9.077, 6.865], [3.132, 7.978, 0.75], [6.188, 8.769, 8.398], [10.403, 1.053, 10.304], [8.76, 1.336, 2.194], [8.123, 6.626, 2.136], [5.866, 3.925, 3.702], [2.221, 2.781, 4.558], [1.449, 7.615, 9.477], [3.503, 6.405, 7.289], [3.249, 0.402, 2.112], [6.888, 1.866, 5.207], [1.757, 6.16, 2.027], [7.812, 5.419, 10.192], [0.692, 0.914, 2.742], [8.167, 9.852, 6.591], [4.982, 3.244, 6.015], [8.909, 1.466, 8.368], [1.641, 2.276, 9.137], [7.76, 3.399, 7.037], [5.527, 6.472, 9.709], [10.037, 2.984, 4.351], [10.075, 3.777, 10.073], [0.852, 5.112, 5.398], [8.934, 6.912, 6.066], [1.594, 10.091, 8.568], [9.582, 9.139, 9.095], [6.63, 2.838, 9.836]], "Ti": [[7.155, 8.126, 2.687], [6.95, 6.763, 5.273], [10.238, 9.663, 2.74], [6.112, 4.811, 10.153], [4.436, 4.861, 6.948], [5.458, 1.115, 10.056], [10.06, 2.578, 2.648], [7.131, 4.949, 2.63], [10.139, 5.754, 6.964], [9.324, 8.875, 5.463], [3.058, 3.482, 9.087], [3.995, 3.591, 4.037], [4.841, 10.002, 1.85], [5.109, 1.361, 5.657], [10.518, 2.57, 8.929], [2.366, 1.065, 3.655], [2.268, 6.344, 5.863], [1.307, 7.551, 0.662], [2.15, 0.159, 6.805], [4.075, 8.84, 5.264], [0.483, 8.631, 8.22], [7.539, 0.275, 1.579], [6.827, 3.782, 5.474]]}}, "run_times": ["melt and quench on the learned potential PET-MAD-S 1.6 (with VASP's single points, to correct its pressure), 6 runs (96 to 104 atoms): 6,182 to 9,542 s each on 4 vCPUs (AMD EPYC).", "r²SCAN+rVV10 relaxation in VASP, 6 runs (96 to 104 atoms): 351 to 3,148 s each on 16 vCPUs (AMD EPYC, Intel Xeon).", "r²SCAN response to a field in VASP, 4 runs (96 to 104 atoms): 1,305 to 3,093 s each on 16 vCPUs (AMD EPYC, Intel Xeon).", "r²SCAN+rVV10 force constants in VASP, 4 runs (96 to 104 atoms): 618 to 1,319 s each on 16 vCPUs (AMD EPYC, Intel Xeon).", "r²SCAN+rVV10 elastic constants in VASP, 5 runs (96 to 104 atoms): 961 to 2,572 s each on 16 vCPUs (AMD EPYC, Intel Xeon).", "HSE06 levels in VASP, 4 runs (96 to 104 atoms): 373 to 518 s each on 16 vCPUs (AMD EPYC, Intel Xeon).", "r²SCAN optical spectrum in VASP, 4 runs (96 to 104 atoms): 885 to 1,397 s each on 16 vCPUs (AMD EPYC, Intel Xeon).", "r²SCAN+rVV10 elastic constants in VASP, with no result: 2,228 s on 16 vCPUs (AMD EPYC)."]}